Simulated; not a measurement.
{"property": "adsorption energy", "adsorbate": "NMe3", "adsorbate_name": "trimethylamine", "adsorbate_formula": "C3H9N", "surface": "bare monoclinic WO₃(001)", "series": ["Adsorption of ammonia and the methylamines on bare monoclinic WO₃(001), changing the number of methyl groups", "Adsorption of NMe3 on bare oxides, changing the oxide"], "definition": "The energy of the slab with one adsorbate, less those of the relaxed clean slab and the free adsorbate, so that a negative one means binding. It has no zero-point, thermal or spin–orbit term.", "method": "Plane-wave PAW DFT, with a dipole correction and Gaussian smearing of 0.01 eV, extrapolated to none. r²SCAN+rVV10 relaxed the slabs at a cutoff of 570 eV with a shifted 2×2 mesh. rev-vdW-DF2, RPBE-D3, HSE06-D3 and ωB97M-V are self-consistent single points on those structures, at 510 eV (570 for ωB97M-V). D3 is the dftd3 library's, with zero damping for RPBE and Becke–Johnson damping for HSE06. The free adsorbate is in a box, at Γ, relaxed from a conformer that the learned potential OrbMol chose. The DFT code's cutoffs are the middle of a smooth edge, and its single points have its search for lower electronic states. The slab's runs have no spin, and that with the adsorbate was tested for a magnetic state.", "slab": "The slab was cut from the bulk crystal, with 4 layers of octahedra, of which the lowest 2 are held. Half of the outer W keep their upright O. Its back is bare and relaxed. Its cell has 96 O and 32 W, and one adsorbate on one side, which is 0.92 per nm².", "search": "The learned potential PET-MAD with D3 and another learned potential proposed poses from 240 starts and 48 further moves. DFT took a few steps in 10 trials, and went on to relax 4. The search was for the whole molecule, and didn't look for its reactions, whose products may lie much lower. Starts were put in contact, so a barrier may lie between the gas and a structure here.", "known_errors": "Against 25 measured energies of small molecules on bare MgO, TiO₂ and ZnO, r²SCAN+rVV10 passed our check. It missed them by 0.12 eV on average (20% of their mean), always binding too strongly, and changes between like cases by 0.08 eV (23%). The other methods' errors in the energies were 9% in rev-vdW-DF2, 17% in RPBE-D3, 24% in HSE06-D3 and 19% in ωB97M-V. In 76 adsorptions of molecules on silicon and, less often, its oxide and nitride, mostly weak ones, the mean differences from our values corrected to CCSD(T) were 8% (0.05 eV) for r²SCAN+rVV10, 10% for rev-vdW-DF2, 12% for ωB97M-V, 15% for RPBE-D3 and 17% for HSE06-D3. In 70 random cases, two searches that were at least as thorough as this one differed by over 0.05 eV in five (by up to 1.2 eV, or about 50%), and in a sixth only one of them found a minimum with the molecule whole. So a lower structure is missed in a few per cent or more. In 25 cases, 1.3 to 2 times the area moved the energy by 0.02 eV on average (1%), and 0.19 at most. In 27 cases on nine crystalline faces, a slab half as thick again moved it by 0.01 eV on average (1%) and 0.08 at most, but on rutile TiO₂(110) the thickness moved it by up to 0.3 eV (12%).", "notes": ["The crystal's relaxed lattice is up to 2.5% from the measured one (Acta Cryst. B 25, 1420), and the slab's W planes lie 3 to 4% further apart than in that relaxed crystal."], "adsorption_energy_eV": {"r²SCAN+rVV10": -1.16, "rev-vdW-DF2": -0.9, "RPBE-D3": -1.02, "HSE06-D3": -1.16, "ωB97M-V": -1.2}, "agreement": "The 5 functionals agree on the sign. They span 0.30 eV, or 26% of r²SCAN+rVV10's value.", "log10_of_the_desorption_rate_per_s": {"about": "Only an estimate, which takes the binding energy for the barrier. Its prefactor of 1e16 per second is assumed, and could be off by two or three powers of ten. Each 0.1 eV of error in the energy is about another, and r²SCAN+rVV10 mostly binds too strongly, so the true rate is probably higher, and may lie outside the range. A reaction may come first.", "150 °C": {"r²SCAN+rVV10": 2, "range_over_the_functionals": [2, 5]}, "300 °C": {"r²SCAN+rVV10": 6, "range_over_the_functionals": [5, 8]}}, "in_r²SCAN+rVV10": {"geometry": {"about": "A bond here is a distance within 0.4 Å of the sum of two covalent radii, or 0.3 Å with H.", "binding": "Its N is bonded to 1 W of the surface.", "bonds_to_the_surface": {"adsorbate N (which had bonds to 3 C) to surface W (which had bonds to 5 O)": {"ang": [2.54], "bond_index_ICOBI": [0.25]}}, "height_of_its_lowest_N_over_the_outermost_O_ang": 0.36, "its_most_changed_bonds_free_and_adsorbed_ang": {"C–N": [[1.449, 1.481], [1.45, 1.476], [1.449, 1.474]], "C–H": [[1.106, 1.095], [1.106, 1.096], [1.106, 1.096], [1.091, 1.082]]}, "angles_free_and_adsorbed_deg": {"at its bonded N": [[110.8, 110.8, 110.8], [106.6, 107.5, 108.4]]}, "largest_move_in_the_slab_but_for_H_ang": {"O": 0.24}, "shortest_distance_to_its_periodic_images_ang": 6.25}, "parts_of_the_energy_eV": {"straining_the_slab": 0.4, "straining_the_adsorbate": 0.13, "between_its_periodic_images_without_the_slab": 0.0, "joining_the_two_in_those_shapes": -1.69}, "rVV10's_term_within_the_whole_eV": -0.46, "bader_charges_e": {"net_on_the_adsorbate's_atoms": 0.14, "at_its_closest_bonds_before_and_after": {"adsorbate N (which had bonds to 3 C)": [-1.03, -1.07], "surface W (which had bonds to 5 O)": [3.13, 3.13]}}, "dipole_of_the_free_adsorbate_debye": 0.49, "shift_of_the_vacuum_level_on_adsorption_eV": -0.68, "other_relaxed_structures": [{"binding": "Its H is near enough to the surface's W for a long or partial bond.", "closest_bonds": ["adsorbate H (which had bonds to 1 C) to surface W (which had bonds to 5 O), 2.43 Å"], "energy_from_the_same_zero_eV": -0.61}], "structure": {"about": "In Å, from the slab's nearest atom, with z along the outward normal.", "cell_ang": [[10.416, 0.0, 0.0], [-0.042, 10.416, 0.0], [0.0, 0.0, 37.0]], "adsorbate": ["C 2.60 -1.18 0.90", "N 3.14 -2.42 0.32", "C 4.55 -2.55 0.74", "C 2.41 -3.55 0.93", "H 3.05 -0.30 0.43", "H 1.53 -1.15 0.77", "H 2.83 -1.14 1.97", "H 4.87 -3.58 0.62", "H 4.64 -2.28 1.79", "H 5.20 -1.91 0.16", "H 1.34 -3.42 0.78", "H 2.62 -3.59 2.00", "H 2.73 -4.48 0.47"], "nearest_atoms_of_the_slab": ["O 0.00 0.00 0.00", "O 5.50 -5.51 -0.12", "O 5.23 0.40 0.01", "O -0.17 -5.05 -0.06", "O 4.29 -1.22 -2.07", "O 1.36 -3.51 -1.74", "W 2.91 -2.44 -2.21", "O 3.99 -3.91 -1.84", "O 1.67 -0.97 -1.96", "O 6.87 -0.91 -1.79", "O 6.62 -3.53 -1.71", "W 5.52 -5.09 -1.77", "W 5.38 0.36 -1.67", "O 1.70 -6.14 -1.79", "W 0.23 0.18 -1.67", "W 0.15 -4.91 -1.72", "O 3.88 1.40 -2.14", "O 1.37 1.69 -1.71", "W 7.91 -2.32 -2.42", "O 4.26 -6.48 -2.34"]}}, "orbital_levels_from_the_vacuum_eV": {"about": "A thin slab's edges differ from a thick crystal's, and may be those of either face. An empty level within 1.2 eV of the vacuum is left out.", "r²SCAN+rVV10": {"clean_slab_over_the_whole_zone": {"highest_filled": -8.24, "lowest_empty": -6.9}, "free_adsorbate": {"highest_filled": -5.11}, "clean_slab_on_the_mesh": {"highest_filled": -8.37, "lowest_empty": -6.31}, "with_the_adsorbate_on_the_mesh": {"highest_filled": -7.19, "lowest_empty": -5.63, "shares_of_those_on_the_adsorbate": [0.81, 0.0]}}, "HSE06": {"clean_slab_over_the_whole_zone": {"highest_filled": -8.99, "lowest_empty": -6.78}, "free_adsorbate": {"highest_filled": -5.85}, "clean_slab_on_the_mesh": {"highest_filled": -9.12, "lowest_empty": -6.17}, "with_the_adsorbate_on_the_mesh": {"highest_filled": -7.87, "lowest_empty": -5.49, "shares_of_those_on_the_adsorbate": [0.81, 0.0]}}}, "runs_below": "They are those on the slab with its adsorbate, and any that ran out of memory. The references' had like inputs, and are left out with their warnings. The first steps were stopped after six on purpose, which the DFT code can call a failure.", "run_times": ["relaxations with a learned potential, and not DFT (141 atoms): 31 s on one shared H100.", "search for poses with the learned potential PET-MAD-S 1.6.0 and D3 (141 atoms): 1,527 s on 16 vCPUs (AMD EPYC).", "r²SCAN+rVV10 first steps from several poses in the DFT code, 3 runs (141 atoms): 839 to 1,604 s each on 8 vCPUs (AMD EPYC, Intel Xeon).", "r²SCAN+rVV10 relaxation, 4 runs (141 atoms): 302 to 1,000 s each on 8 vCPUs (AMD EPYC, Intel Xeon).", "r²SCAN+rVV10 single point, 2 runs (141 atoms): 403 to 1,952 s each on 16 vCPUs (AMD EPYC, Intel Xeon).", "rev-vdW-DF2 and RPBE single points (141 atoms): 131 s on 8 vCPUs (AMD EPYC).", "HSE06 single point (141 atoms): 1,960 s on 16 vCPUs (AMD EPYC).", "run in the DFT code that needed more memory: 2,103 s on 16 vCPUs (AMD EPYC).", "ωB97M-V single point (141 atoms): 2,529 s on 32 vCPUs (AMD EPYC)."]}